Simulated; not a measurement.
{"formula": "ZrO2", "space_group": "P4_2/mnm", "property": "electric field gradients and quadrupole couplings", "method": {"name": "r²SCAN", "program": "dft", "known_error": "In our tests on 74 crystals, 83 quadrupole couplings of various elements lay typically 10% from the measured ones, and within 25% four times in five, though small ones can be far off."}, "notes": ["The gradients are for atoms at rest. Vzz is the tensor's principal value of largest size. A coupling is the size of eQVzz/h, for the isotope's tabulated quadrupole moment Q (Stone, IAEA, INDC(NDS)-0833, 2021).", "The remaining notes are on the crystal's structure and ground state.", "The gap in r²SCAN is typically 20 to 30% too narrow, by our tests."], "structure": {"cell": {"a": 4.868, "c": 3.257}, "sites": [["Zr", "2a", 0, 0, 0], ["O", "4f", 0.3057, 0.3057, 0]], "relaxed_in": "r²SCAN", "starting_structure": "a calculated one from the Open Quantum Materials Database"}, "values": {"sites": {"Zr": {"Vzz_1e21_V_per_m2": 6.92, "asymmetry": 0.78, "isotope": "91Zr", "quadrupole_coupling_size_MHz": 29.5, "highest_NQR_line_MHz": 8.08}, "O": {"Vzz_1e21_V_per_m2": -1.19, "asymmetry": 0.51, "Vzz_axis": "at right angles to c", "isotope": "17O", "quadrupole_coupling_size_MHz": 0.739, "highest_NQR_line_MHz": 0.212}}}, "ground_state": {"method": "r²SCAN", "program": "dft", "energy_above_hull_meV_per_atom": 62, "magnetic_order": "none"}, "notes_on_the_results": {"notes": ["By Löwdin's projections, O's p orbital along the axis of Vzz holds 1.71 electrons, and the two across it 1.65 each on average. These counts move charge from anions to cations, so they compare only between sites with like neighbours, and to about 0.03 electron. In our tests an imbalance of under 0.2 electron followed the gradient poorly.", "The remaining notes are on the crystal's structure and ground state.", "The crystal lies 62 meV per atom above another structure of this formula, a measured one (COD 2300296) in space group P2_1/c."]}, "run_times": {"this_property": ["r²SCAN single point with electric field gradients (6 atoms, 504 k-points): 7 s on 4 vCPUs (Intel Xeon).", "r²SCAN single point (6 atoms, 504 k-points): 7 s on 4 vCPUs (Intel Xeon).", "Together these used 56 vCPU-seconds."]}}